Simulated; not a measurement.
{"series": "A film of a wurtzite-type crystal (0001), 8 cation planes thick, at the polar bulk's lattice, between Pt(111) electrodes, with 1/3 F added for each outermost cation at the top face", "what_changes": "the film", "about": "These values are gathered from the members' own records, and the series may have further members that aren't given here. A pair of members is compared in the methods that have both. The methods disagree on it if two put it in opposite orders, each by more than any stated margin, and it's otherwise too close to tell if one is within that margin. Signs are counted likewise. A percentage is null where the mean size is within the margin. Agreement between methods doesn't show that they're right.", "quantities": [{"quantity": "the electron barrier at the top electrode, with the polarisation pointing towards it, with HSE06's band edges, in eV", "methods_and_checks": ["Each is a shorted, periodic stack at 0 K, relaxed in r²SCAN+rVV10 in VASP from one domain, with interfaces that the learned potential PET-MAD proposed. The other methods are single points on that structure. The electrodes are strained onto the film, by amounts and in cells that can differ between members. An alloy is one ordered arrangement. A stack with an electrode of pure Fe, Co or Ni has collinear spin, and any other has no spin, even if it's magnetic. A barrier is the distance from the Fermi level to the film's band edge, extrapolated to its outermost cations along the straight line of the electrostatic potential at its middle's atoms, whose slope is the field. In a polar (001) fluorite that line is fitted with a tail from each face, which falls to 31% a plane, so its field is the one that the middle would have without the faces' distortions. The values with HSE06's edges are r²SCAN+rVV10's, moved by HSE06's shift of the edge in the film's bulk, so for one bulk their changes are r²SCAN+rVV10's own. These ideal interfaces miss our marks against measured ones, which are rough, oxidised and full of defects. Our 52 barriers with HSE06's edges are a mean of 0.6 eV (28%) off, counting three that we couldn't calculate as wholly wrong, and their changes between electrodes 0.47 eV (94%), with 71% of signs right. In GaN the Fermi level always came out too near the valence band, by up to 1.2 eV. In our own tests, HSE06 in the whole stack differed from its edges alone by a mean of 0.15 eV, and by up to 0.7 (25%). An electrode twice as thick moved two stacks' barriers by up to 0.07 eV (3%), and Quantum ESPRESSO matched VASP's PBEsol barriers to a mean of 0.01 eV (under 1%). Faces of nearly the same energy can have very different barriers, and the search can miss a lower one. Between HfO₂, Hf₀.₅Zr₀.₅O₂ and ZrO₂ on one electrode, beyond the usual shift between those films, 30% of the barriers differed by over 0.25 eV (14% of their mean), and the worst by 2.5 eV, which can reverse the change on switching. So such a difference may come from the face that was found, and not from the film or electrode."], "members": [{"member": "AlN", "note": "Its cell has 25 Å², with an electrode strained by up to 3%. The film is reconstructed at the face that the polarisation points towards, which can move a barrier by several tenths of an eV. It has doubts on a distorted electrode. ", "HSE06's edges on r²SCAN+rVV10's line-up": 2.94}, {"member": "Al₀.₆₇Sc₀.₃₃N", "note": "Its cell has 28 Å², with an electrode strained by up to 2%. The film is reconstructed at the face that the polarisation points towards, which can move a barrier by several tenths of an eV. ", "HSE06's edges on r²SCAN+rVV10's line-up": 1.27}]}, {"quantity": "the electron barrier at the top electrode, with the polarisation pointing towards it, in eV", "methods_and_checks": ["Each is a shorted, periodic stack at 0 K, relaxed in r²SCAN+rVV10 in VASP from one domain, with interfaces that the learned potential PET-MAD proposed. The other methods are single points on that structure. The electrodes are strained onto the film, by amounts and in cells that can differ between members. An alloy is one ordered arrangement. A stack with an electrode of pure Fe, Co or Ni has collinear spin, and any other has no spin, even if it's magnetic. A barrier is the distance from the Fermi level to the film's band edge, extrapolated to its outermost cations along the straight line of the electrostatic potential at its middle's atoms, whose slope is the field. In a polar (001) fluorite that line is fitted with a tail from each face, which falls to 31% a plane, so its field is the one that the middle would have without the faces' distortions. These ideal interfaces miss our marks against measured ones, which are rough, oxidised and full of defects. Our 52 barriers with HSE06's edges are a mean of 0.6 eV (28%) off, counting three that we couldn't calculate as wholly wrong, and their changes between electrodes 0.47 eV (94%), with 71% of signs right. In GaN the Fermi level always came out too near the valence band, by up to 1.2 eV. In our own tests, HSE06 in the whole stack differed from its edges alone by a mean of 0.15 eV, and by up to 0.7 (25%). An electrode twice as thick moved two stacks' barriers by up to 0.07 eV (3%), and Quantum ESPRESSO matched VASP's PBEsol barriers to a mean of 0.01 eV (under 1%). Faces of nearly the same energy can have very different barriers, and the search can miss a lower one. Between HfO₂, Hf₀.₅Zr₀.₅O₂ and ZrO₂ on one electrode, beyond the usual shift between those films, 30% of the barriers differed by over 0.25 eV (14% of their mean), and the worst by 2.5 eV, which can reverse the change on switching. So such a difference may come from the face that was found, and not from the film or electrode."], "members": [{"member": "AlN", "note": "Its cell has 25 Å², with an electrode strained by up to 3%. The film is reconstructed at the face that the polarisation points towards, which can move a barrier by several tenths of an eV. It has doubts on a distorted electrode. ", "r²SCAN+rVV10": 2.85, "PBEsol": 2.42, "LDA": 2.5, "RPBE": 2.47, "TASK": 3.71}, {"member": "Al₀.₆₇Sc₀.₃₃N", "note": "Its cell has 28 Å², with an electrode strained by up to 2%. The film is reconstructed at the face that the polarisation points towards, which can move a barrier by several tenths of an eV. ", "r²SCAN+rVV10": 0.93, "PBEsol": 0.71, "LDA": 0.66, "RPBE": 0.8, "TASK": 1.3}], "agreement": {"margin": 0.05, "all methods": {"on_each_member's_sign": {"agree": 2, "disagree": 0}, "on_each_pair's_order": {"agree": 1, "disagree": 0}}, "PBEsol against r²SCAN+rVV10": {"on_each_member's_sign": {"agree": 2, "disagree": 0}, "on_each_pair's_order": {"agree": 1, "disagree": 0}, "mean_difference": -0.325, "mean_absolute_difference_as_percent_of_the_mean_size": 17.2, "mean_absolute_difference_in_changes_between_members_as_percent_of_their_mean_size": 10.9}, "LDA against r²SCAN+rVV10": {"on_each_member's_sign": {"agree": 2, "disagree": 0}, "on_each_pair's_order": {"agree": 1, "disagree": 0}, "mean_difference": -0.31, "mean_absolute_difference_as_percent_of_the_mean_size": 16.4, "mean_absolute_difference_in_changes_between_members_as_percent_of_their_mean_size": 4.2}, "RPBE against r²SCAN+rVV10": {"on_each_member's_sign": {"agree": 2, "disagree": 0}, "on_each_pair's_order": {"agree": 1, "disagree": 0}, "mean_difference": -0.255, "mean_absolute_difference_as_percent_of_the_mean_size": 13.5, "mean_absolute_difference_in_changes_between_members_as_percent_of_their_mean_size": 13.0}, "TASK against r²SCAN+rVV10": {"on_each_member's_sign": {"agree": 2, "disagree": 0}, "on_each_pair's_order": {"agree": 1, "disagree": 0}, "mean_difference": 0.615, "mean_absolute_difference_as_percent_of_the_mean_size": 32.5, "mean_absolute_difference_in_changes_between_members_as_percent_of_their_mean_size": 25.5}}}, {"quantity": "the electron barrier at the top electrode, with the polarisation pointing away from it, with HSE06's band edges, in eV", "methods_and_checks": ["Each is a shorted, periodic stack at 0 K, relaxed in r²SCAN+rVV10 in VASP from one domain, with interfaces that the learned potential PET-MAD proposed. The other methods are single points on that structure. The electrodes are strained onto the film, by amounts and in cells that can differ between members. An alloy is one ordered arrangement. A stack with an electrode of pure Fe, Co or Ni has collinear spin, and any other has no spin, even if it's magnetic. A barrier is the distance from the Fermi level to the film's band edge, extrapolated to its outermost cations along the straight line of the electrostatic potential at its middle's atoms, whose slope is the field. In a polar (001) fluorite that line is fitted with a tail from each face, which falls to 31% a plane, so its field is the one that the middle would have without the faces' distortions. The values with HSE06's edges are r²SCAN+rVV10's, moved by HSE06's shift of the edge in the film's bulk, so for one bulk their changes are r²SCAN+rVV10's own. These ideal interfaces miss our marks against measured ones, which are rough, oxidised and full of defects. Our 52 barriers with HSE06's edges are a mean of 0.6 eV (28%) off, counting three that we couldn't calculate as wholly wrong, and their changes between electrodes 0.47 eV (94%), with 71% of signs right. In GaN the Fermi level always came out too near the valence band, by up to 1.2 eV. In our own tests, HSE06 in the whole stack differed from its edges alone by a mean of 0.15 eV, and by up to 0.7 (25%). An electrode twice as thick moved two stacks' barriers by up to 0.07 eV (3%), and Quantum ESPRESSO matched VASP's PBEsol barriers to a mean of 0.01 eV (under 1%). Faces of nearly the same energy can have very different barriers, and the search can miss a lower one. Between HfO₂, Hf₀.₅Zr₀.₅O₂ and ZrO₂ on one electrode, beyond the usual shift between those films, 30% of the barriers differed by over 0.25 eV (14% of their mean), and the worst by 2.5 eV, which can reverse the change on switching. So such a difference may come from the face that was found, and not from the film or electrode."], "members": [{"member": "AlN", "note": "Its cell has 25 Å², with an electrode strained by up to 3%. The film is reconstructed at the face that the polarisation points towards, which can move a barrier by several tenths of an eV. It has doubts on a distorted electrode. ", "HSE06's edges on r²SCAN+rVV10's line-up": 3.15}, {"member": "Al₀.₆₇Sc₀.₃₃N", "note": "Its cell has 28 Å², with an electrode strained by up to 2%. The film is reconstructed at the face that the polarisation points towards, which can move a barrier by several tenths of an eV. ", "HSE06's edges on r²SCAN+rVV10's line-up": 2.4}]}, {"quantity": "the electron barrier at the top electrode, with the polarisation pointing away from it, in eV", "methods_and_checks": ["Each is a shorted, periodic stack at 0 K, relaxed in r²SCAN+rVV10 in VASP from one domain, with interfaces that the learned potential PET-MAD proposed. The other methods are single points on that structure. The electrodes are strained onto the film, by amounts and in cells that can differ between members. An alloy is one ordered arrangement. A stack with an electrode of pure Fe, Co or Ni has collinear spin, and any other has no spin, even if it's magnetic. A barrier is the distance from the Fermi level to the film's band edge, extrapolated to its outermost cations along the straight line of the electrostatic potential at its middle's atoms, whose slope is the field. In a polar (001) fluorite that line is fitted with a tail from each face, which falls to 31% a plane, so its field is the one that the middle would have without the faces' distortions. These ideal interfaces miss our marks against measured ones, which are rough, oxidised and full of defects. Our 52 barriers with HSE06's edges are a mean of 0.6 eV (28%) off, counting three that we couldn't calculate as wholly wrong, and their changes between electrodes 0.47 eV (94%), with 71% of signs right. In GaN the Fermi level always came out too near the valence band, by up to 1.2 eV. In our own tests, HSE06 in the whole stack differed from its edges alone by a mean of 0.15 eV, and by up to 0.7 (25%). An electrode twice as thick moved two stacks' barriers by up to 0.07 eV (3%), and Quantum ESPRESSO matched VASP's PBEsol barriers to a mean of 0.01 eV (under 1%). Faces of nearly the same energy can have very different barriers, and the search can miss a lower one. Between HfO₂, Hf₀.₅Zr₀.₅O₂ and ZrO₂ on one electrode, beyond the usual shift between those films, 30% of the barriers differed by over 0.25 eV (14% of their mean), and the worst by 2.5 eV, which can reverse the change on switching. So such a difference may come from the face that was found, and not from the film or electrode."], "members": [{"member": "AlN", "note": "Its cell has 25 Å², with an electrode strained by up to 3%. The film is reconstructed at the face that the polarisation points towards, which can move a barrier by several tenths of an eV. It has doubts on a distorted electrode. ", "r²SCAN+rVV10": 3.05, "PBEsol": 2.59, "LDA": 2.69, "RPBE": 2.64, "TASK": 3.93}, {"member": "Al₀.₆₇Sc₀.₃₃N", "note": "Its cell has 28 Å², with an electrode strained by up to 2%. The film is reconstructed at the face that the polarisation points towards, which can move a barrier by several tenths of an eV. ", "r²SCAN+rVV10": 2.07, "PBEsol": 1.75, "LDA": 1.71, "RPBE": 1.85, "TASK": 2.58}], "agreement": {"margin": 0.05, "all methods": {"on_each_member's_sign": {"agree": 2, "disagree": 0}, "on_each_pair's_order": {"agree": 1, "disagree": 0}}, "PBEsol against r²SCAN+rVV10": {"on_each_member's_sign": {"agree": 2, "disagree": 0}, "on_each_pair's_order": {"agree": 1, "disagree": 0}, "mean_difference": -0.39, "mean_absolute_difference_as_percent_of_the_mean_size": 15.2, "mean_absolute_difference_in_changes_between_members_as_percent_of_their_mean_size": 14.3}, "LDA against r²SCAN+rVV10": {"on_each_member's_sign": {"agree": 2, "disagree": 0}, "on_each_pair's_order": {"agree": 1, "disagree": 0}, "mean_difference": -0.36, "mean_absolute_difference_as_percent_of_the_mean_size": 14.1, "mean_absolute_difference_in_changes_between_members_as_percent_of_their_mean_size": 0.0}, "RPBE against r²SCAN+rVV10": {"on_each_member's_sign": {"agree": 2, "disagree": 0}, "on_each_pair's_order": {"agree": 1, "disagree": 0}, "mean_difference": -0.315, "mean_absolute_difference_as_percent_of_the_mean_size": 12.3, "mean_absolute_difference_in_changes_between_members_as_percent_of_their_mean_size": 19.4}, "TASK against r²SCAN+rVV10": {"on_each_member's_sign": {"agree": 2, "disagree": 0}, "on_each_pair's_order": {"agree": 1, "disagree": 0}, "mean_difference": 0.695, "mean_absolute_difference_as_percent_of_the_mean_size": 27.1, "mean_absolute_difference_in_changes_between_members_as_percent_of_their_mean_size": 37.8}}}, {"quantity": "the upward polarisation in the film's middle, as a share of the bulk's at the same strain, after relaxing from the upward state", "methods_and_checks": ["Each is a shorted, periodic stack at 0 K, relaxed in r²SCAN+rVV10 in VASP from one domain, with interfaces that the learned potential PET-MAD proposed. The other methods are single points on that structure. The electrodes are strained onto the film, by amounts and in cells that can differ between members. An alloy is one ordered arrangement. A stack with an electrode of pure Fe, Co or Ni has collinear spin, and any other has no spin, even if it's magnetic. The barriers' changes on switching also miss our mark. Eight are a mean of 0.7 eV (130%) from measured ones, which is worse than guessing no change. SrRuO₃'s screening length on BaTiO₃ is 2.1 and 3.4 times two measured ones. An electrode twice as thick moved two stacks' changes by 0.05 eV (14 and 10%). Faces of nearly the same energy can have very different barriers, and the search can miss a lower one. Between HfO₂, Hf₀.₅Zr₀.₅O₂ and ZrO₂ on one electrode, beyond the usual shift between those films, 30% of the barriers differed by over 0.25 eV (14% of their mean), and the worst by 2.5 eV, which can reverse the change on switching. So such a difference may come from the face that was found, and not from the film or electrode."], "members": [{"member": "AlN", "note": "Its cell has 25 Å², with an electrode strained by up to 3%. The film is reconstructed at the face that the polarisation points towards, which can move a barrier by several tenths of an eV. It has doubts on a distorted electrode. ", "r²SCAN+rVV10": 0.99}, {"member": "Al₀.₆₇Sc₀.₃₃N", "note": "Its cell has 28 Å², with an electrode strained by up to 2%. The film is reconstructed at the face that the polarisation points towards, which can move a barrier by several tenths of an eV. ", "r²SCAN+rVV10": 0.95}]}, {"quantity": "the downward polarisation in the film's middle, as a share of the bulk's at the same strain, after relaxing from the downward state", "methods_and_checks": ["Each is a shorted, periodic stack at 0 K, relaxed in r²SCAN+rVV10 in VASP from one domain, with interfaces that the learned potential PET-MAD proposed. The other methods are single points on that structure. The electrodes are strained onto the film, by amounts and in cells that can differ between members. An alloy is one ordered arrangement. A stack with an electrode of pure Fe, Co or Ni has collinear spin, and any other has no spin, even if it's magnetic. The barriers' changes on switching also miss our mark. Eight are a mean of 0.7 eV (130%) from measured ones, which is worse than guessing no change. SrRuO₃'s screening length on BaTiO₃ is 2.1 and 3.4 times two measured ones. An electrode twice as thick moved two stacks' changes by 0.05 eV (14 and 10%). Faces of nearly the same energy can have very different barriers, and the search can miss a lower one. Between HfO₂, Hf₀.₅Zr₀.₅O₂ and ZrO₂ on one electrode, beyond the usual shift between those films, 30% of the barriers differed by over 0.25 eV (14% of their mean), and the worst by 2.5 eV, which can reverse the change on switching. So such a difference may come from the face that was found, and not from the film or electrode."], "members": [{"member": "AlN", "note": "Its cell has 25 Å², with an electrode strained by up to 3%. The film is reconstructed at the face that the polarisation points towards, which can move a barrier by several tenths of an eV. It has doubts on a distorted electrode. ", "r²SCAN+rVV10": 1.01}, {"member": "Al₀.₆₇Sc₀.₃₃N", "note": "Its cell has 28 Å², with an electrode strained by up to 2%. The film is reconstructed at the face that the polarisation points towards, which can move a barrier by several tenths of an eV. ", "r²SCAN+rVV10": 1.01}]}, {"quantity": "the top electrode's electron barrier with the polarisation pointing away from it, less that with it pointing towards it, in eV", "methods_and_checks": ["Each is a shorted, periodic stack at 0 K, relaxed in r²SCAN+rVV10 in VASP from one domain, with interfaces that the learned potential PET-MAD proposed. The other methods are single points on that structure. The electrodes are strained onto the film, by amounts and in cells that can differ between members. An alloy is one ordered arrangement. A stack with an electrode of pure Fe, Co or Ni has collinear spin, and any other has no spin, even if it's magnetic. A barrier is the distance from the Fermi level to the film's band edge, extrapolated to its outermost cations along the straight line of the electrostatic potential at its middle's atoms, whose slope is the field. In a polar (001) fluorite that line is fitted with a tail from each face, which falls to 31% a plane, so its field is the one that the middle would have without the faces' distortions. A cubic electrode on a perovskite starts from one registry in both polarities, and otherwise each polarity has its own lowest interfaces. A change in their bonding can outweigh the imperfect screening, and reverse the sign. The barriers' changes on switching also miss our mark. Eight are a mean of 0.7 eV (130%) from measured ones, which is worse than guessing no change. SrRuO₃'s screening length on BaTiO₃ is 2.1 and 3.4 times two measured ones. An electrode twice as thick moved two stacks' changes by 0.05 eV (14 and 10%). Faces of nearly the same energy can have very different barriers, and the search can miss a lower one. Between HfO₂, Hf₀.₅Zr₀.₅O₂ and ZrO₂ on one electrode, beyond the usual shift between those films, 30% of the barriers differed by over 0.25 eV (14% of their mean), and the worst by 2.5 eV, which can reverse the change on switching. So such a difference may come from the face that was found, and not from the film or electrode."], "members": [{"member": "AlN", "note": "Its cell has 25 Å², with an electrode strained by up to 3%. The film is reconstructed at the face that the polarisation points towards, which can move a barrier by several tenths of an eV. It has doubts on a distorted electrode. ", "r²SCAN+rVV10": 0.2, "PBEsol": 0.17, "LDA": 0.19, "RPBE": 0.17, "TASK": 0.22}, {"member": "Al₀.₆₇Sc₀.₃₃N", "note": "Its cell has 28 Å², with an electrode strained by up to 2%. The film is reconstructed at the face that the polarisation points towards, which can move a barrier by several tenths of an eV. ", "r²SCAN+rVV10": 1.13, "PBEsol": 1.03, "LDA": 1.05, "RPBE": 1.06, "TASK": 1.28}], "agreement": {"margin": 0.05, "all methods": {"on_each_member's_sign": {"agree": 2, "disagree": 0}, "on_each_pair's_order": {"agree": 1, "disagree": 0}}, "PBEsol against r²SCAN+rVV10": {"on_each_member's_sign": {"agree": 2, "disagree": 0}, "on_each_pair's_order": {"agree": 1, "disagree": 0}, "mean_difference": -0.065, "mean_absolute_difference_as_percent_of_the_mean_size": 9.8, "mean_absolute_difference_in_changes_between_members_as_percent_of_their_mean_size": 7.5}, "LDA against r²SCAN+rVV10": {"on_each_member's_sign": {"agree": 2, "disagree": 0}, "on_each_pair's_order": {"agree": 1, "disagree": 0}, "mean_difference": -0.045, "mean_absolute_difference_as_percent_of_the_mean_size": 6.8, "mean_absolute_difference_in_changes_between_members_as_percent_of_their_mean_size": 7.5}, "RPBE against r²SCAN+rVV10": {"on_each_member's_sign": {"agree": 2, "disagree": 0}, "on_each_pair's_order": {"agree": 1, "disagree": 0}, "mean_difference": -0.05, "mean_absolute_difference_as_percent_of_the_mean_size": 7.5, "mean_absolute_difference_in_changes_between_members_as_percent_of_their_mean_size": 4.3}, "TASK against r²SCAN+rVV10": {"on_each_member's_sign": {"agree": 2, "disagree": 0}, "on_each_pair's_order": {"agree": 1, "disagree": 0}, "mean_difference": 0.085, "mean_absolute_difference_as_percent_of_the_mean_size": 12.8, "mean_absolute_difference_in_changes_between_members_as_percent_of_their_mean_size": 14.0}}}, {"quantity": "the top electrode's effective screening length, in Å", "methods_and_checks": ["Each is a shorted, periodic stack at 0 K, relaxed in r²SCAN+rVV10 in VASP from one domain, with interfaces that the learned potential PET-MAD proposed. The other methods are single points on that structure. The electrodes are strained onto the film, by amounts and in cells that can differ between members. An alloy is one ordered arrangement. A stack with an electrode of pure Fe, Co or Ni has collinear spin, and any other has no spin, even if it's magnetic. A barrier is the distance from the Fermi level to the film's band edge, extrapolated to its outermost cations along the straight line of the electrostatic potential at its middle's atoms, whose slope is the field. In a polar (001) fluorite that line is fitted with a tail from each face, which falls to 31% a plane, so its field is the one that the middle would have without the faces' distortions. The effective screening length is ε₀ times the barrier's change on switching, over the displacement field's. A cubic electrode on a perovskite starts from one registry in both polarities, and otherwise each polarity has its own lowest interfaces. A change in their bonding can outweigh the imperfect screening, and reverse the sign. The barriers' changes on switching also miss our mark. Eight are a mean of 0.7 eV (130%) from measured ones, which is worse than guessing no change. SrRuO₃'s screening length on BaTiO₃ is 2.1 and 3.4 times two measured ones. An electrode twice as thick moved two stacks' changes by 0.05 eV (14 and 10%). Faces of nearly the same energy can have very different barriers, and the search can miss a lower one. Between HfO₂, Hf₀.₅Zr₀.₅O₂ and ZrO₂ on one electrode, beyond the usual shift between those films, 30% of the barriers differed by over 0.25 eV (14% of their mean), and the worst by 2.5 eV, which can reverse the change on switching. So such a difference may come from the face that was found, and not from the film or electrode."], "members": [{"member": "AlN", "note": "Its cell has 25 Å², with an electrode strained by up to 3%. The film is reconstructed at the face that the polarisation points towards, which can move a barrier by several tenths of an eV. It has doubts on a distorted electrode. ", "r²SCAN+rVV10": 0.007}, {"member": "Al₀.₆₇Sc₀.₃₃N", "note": "Its cell has 28 Å², with an electrode strained by up to 2%. The film is reconstructed at the face that the polarisation points towards, which can move a barrier by several tenths of an eV. ", "r²SCAN+rVV10": 0.049}]}, {"quantity": "the built-in voltage, as the top's electron barrier less the bottom's at no displacement field, in V", "methods_and_checks": ["Each is a shorted, periodic stack at 0 K, relaxed in r²SCAN+rVV10 in VASP from one domain, with interfaces that the learned potential PET-MAD proposed. The other methods are single points on that structure. The electrodes are strained onto the film, by amounts and in cells that can differ between members. An alloy is one ordered arrangement. A stack with an electrode of pure Fe, Co or Ni has collinear spin, and any other has no spin, even if it's magnetic. A barrier is the distance from the Fermi level to the film's band edge, extrapolated to its outermost cations along the straight line of the electrostatic potential at its middle's atoms, whose slope is the field. In a polar (001) fluorite that line is fitted with a tail from each face, which falls to 31% a plane, so its field is the one that the middle would have without the faces' distortions. The four built-in voltages that we checked against measurements were a mean of 1.3 V (about 190%) off, and two had the wrong sign. Faces of nearly the same energy can have very different barriers, and the search can miss a lower one. Between HfO₂, Hf₀.₅Zr₀.₅O₂ and ZrO₂ on one electrode, beyond the usual shift between those films, 30% of the barriers differed by over 0.25 eV (14% of their mean), and the worst by 2.5 eV, which can reverse the change on switching. So such a difference may come from the face that was found, and not from the film or electrode."], "members": [{"member": "AlN", "note": "Its cell has 25 Å², with an electrode strained by up to 3%. The film is reconstructed at the face that the polarisation points towards, which can move a barrier by several tenths of an eV. It has doubts on a distorted electrode. ", "r²SCAN+rVV10": -0.54, "PBEsol": -0.47, "LDA": -0.49, "RPBE": -0.49, "TASK": -0.58}, {"member": "Al₀.₆₇Sc₀.₃₃N", "note": "Its cell has 28 Å², with an electrode strained by up to 2%. The film is reconstructed at the face that the polarisation points towards, which can move a barrier by several tenths of an eV. ", "r²SCAN+rVV10": -0.49, "PBEsol": -0.43, "LDA": -0.43, "RPBE": -0.44, "TASK": -0.54}], "agreement": {"margin": 0.05, "all methods": {"on_each_member's_sign": {"agree": 2, "disagree": 0}, "on_each_pair's_order": {"agree": 0, "disagree": 0, "too_close_to_tell": 1}}, "PBEsol against r²SCAN+rVV10": {"on_each_member's_sign": {"agree": 2, "disagree": 0}, "on_each_pair's_order": {"agree": 0, "disagree": 0, "too_close_to_tell": 1}, "mean_difference": 0.065, "mean_absolute_difference_as_percent_of_the_mean_size": 12.6, "mean_absolute_difference_in_changes_between_members_as_percent_of_their_mean_size": 20.0}, "LDA against r²SCAN+rVV10": {"on_each_member's_sign": {"agree": 2, "disagree": 0}, "on_each_pair's_order": {"agree": 0, "disagree": 0, "too_close_to_tell": 1}, "mean_difference": 0.055, "mean_absolute_difference_as_percent_of_the_mean_size": 10.7, "mean_absolute_difference_in_changes_between_members_as_percent_of_their_mean_size": 20.0}, "RPBE against r²SCAN+rVV10": {"on_each_member's_sign": {"agree": 2, "disagree": 0}, "on_each_pair's_order": {"agree": 0, "disagree": 0, "too_close_to_tell": 1}, "mean_difference": 0.05, "mean_absolute_difference_as_percent_of_the_mean_size": 9.7, "mean_absolute_difference_in_changes_between_members_as_percent_of_their_mean_size": 0.0}, "TASK against r²SCAN+rVV10": {"on_each_member's_sign": {"agree": 2, "disagree": 0}, "on_each_pair's_order": {"agree": 0, "disagree": 0, "too_close_to_tell": 1}, "mean_difference": -0.045, "mean_absolute_difference_as_percent_of_the_mean_size": 8.7, "mean_absolute_difference_in_changes_between_members_as_percent_of_their_mean_size": 20.0}}}, {"quantity": "the energy polarised upwards less downwards, in J/m²", "methods_and_checks": ["Each is a shorted, periodic stack at 0 K, relaxed in r²SCAN+rVV10 in VASP from one domain, with interfaces that the learned potential PET-MAD proposed. The other methods are single points on that structure. The electrodes are strained onto the film, by amounts and in cells that can differ between members. An alloy is one ordered arrangement. A stack with an electrode of pure Fe, Co or Ni has collinear spin, and any other has no spin, even if it's magnetic. These energies have no measured values to be checked against. Faces of nearly the same energy can have very different barriers, and the search can miss a lower one. Between HfO₂, Hf₀.₅Zr₀.₅O₂ and ZrO₂ on one electrode, beyond the usual shift between those films, 30% of the barriers differed by over 0.25 eV (14% of their mean), and the worst by 2.5 eV, which can reverse the change on switching. So such a difference may come from the face that was found, and not from the film or electrode."], "members": [{"member": "AlN", "note": "Its cell has 25 Å², with an electrode strained by up to 3%. The film is reconstructed at the face that the polarisation points towards, which can move a barrier by several tenths of an eV. It has doubts on a distorted electrode. ", "r²SCAN+rVV10": -0.28, "PBEsol": -0.28, "LDA": -0.32, "RPBE": -0.08}, {"member": "Al₀.₆₇Sc₀.₃₃N", "note": "Its cell has 28 Å², with an electrode strained by up to 2%. The film is reconstructed at the face that the polarisation points towards, which can move a barrier by several tenths of an eV. ", "r²SCAN+rVV10": -0.17, "PBEsol": -0.24, "LDA": -0.32, "RPBE": 0.09}], "agreement": {"margin": 0.03, "all methods": {"on_each_member's_sign": {"agree": 1, "disagree": 1}, "on_each_pair's_order": {"agree": 0, "disagree": 0, "too_close_to_tell": 1}}, "PBEsol against r²SCAN+rVV10": {"on_each_member's_sign": {"agree": 2, "disagree": 0}, "on_each_pair's_order": {"agree": 1, "disagree": 0}, "mean_difference": -0.035, "mean_absolute_difference_as_percent_of_the_mean_size": 15.6, "mean_absolute_difference_in_changes_between_members_as_percent_of_their_mean_size": 63.6}, "LDA against r²SCAN+rVV10": {"on_each_member's_sign": {"agree": 2, "disagree": 0}, "on_each_pair's_order": {"agree": 0, "disagree": 0, "too_close_to_tell": 1}, "mean_difference": -0.095, "mean_absolute_difference_as_percent_of_the_mean_size": 42.2, "mean_absolute_difference_in_changes_between_members_as_percent_of_their_mean_size": 100.0}, "RPBE against r²SCAN+rVV10": {"on_each_member's_sign": {"agree": 1, "disagree": 1}, "on_each_pair's_order": {"agree": 1, "disagree": 0}, "mean_difference": 0.23, "mean_absolute_difference_as_percent_of_the_mean_size": 102.2, "mean_absolute_difference_in_changes_between_members_as_percent_of_their_mean_size": 54.5}}}, {"quantity": "the energy of the change, with the film polarised upwards, in eV for each atom or OH added, removed or replaced, against the gases' molecules", "methods_and_checks": ["Each is a shorted, periodic stack at 0 K, relaxed in r²SCAN+rVV10 in VASP from one domain, with interfaces that the learned potential PET-MAD proposed. The other methods are single points on that structure. The electrodes are strained onto the film, by amounts and in cells that can differ between members. An alloy is one ordered arrangement. A stack with an electrode of pure Fe, Co or Ni has collinear spin, and any other has no spin, even if it's magnetic. These energies have no measured values to be checked against. Faces of nearly the same energy can have very different barriers, and the search can miss a lower one. Between HfO₂, Hf₀.₅Zr₀.₅O₂ and ZrO₂ on one electrode, beyond the usual shift between those films, 30% of the barriers differed by over 0.25 eV (14% of their mean), and the worst by 2.5 eV, which can reverse the change on switching. So such a difference may come from the face that was found, and not from the film or electrode."], "members": [{"member": "AlN", "note": "Its cell has 25 Å², with an electrode strained by up to 3%. The film is reconstructed at the face that the polarisation points towards, which can move a barrier by several tenths of an eV. It has doubts on a distorted electrode. ", "r²SCAN+rVV10": -1.97, "PBEsol": -1.75, "LDA": -2.1, "RPBE": -1.4}, {"member": "Al₀.₆₇Sc₀.₃₃N", "note": "Its cell has 28 Å², with an electrode strained by up to 2%. The film is reconstructed at the face that the polarisation points towards, which can move a barrier by several tenths of an eV. ", "r²SCAN+rVV10": -2.75, "PBEsol": -2.63, "LDA": -3.08, "RPBE": -1.85}], "agreement": {"margin": 0.05, "all methods": {"on_each_member's_sign": {"agree": 2, "disagree": 0}, "on_each_pair's_order": {"agree": 1, "disagree": 0}}, "PBEsol against r²SCAN+rVV10": {"on_each_member's_sign": {"agree": 2, "disagree": 0}, "on_each_pair's_order": {"agree": 1, "disagree": 0}, "mean_difference": 0.17, "mean_absolute_difference_as_percent_of_the_mean_size": 7.2, "mean_absolute_difference_in_changes_between_members_as_percent_of_their_mean_size": 12.8}, "LDA against r²SCAN+rVV10": {"on_each_member's_sign": {"agree": 2, "disagree": 0}, "on_each_pair's_order": {"agree": 1, "disagree": 0}, "mean_difference": -0.23, "mean_absolute_difference_as_percent_of_the_mean_size": 9.7, "mean_absolute_difference_in_changes_between_members_as_percent_of_their_mean_size": 25.6}, "RPBE against r²SCAN+rVV10": {"on_each_member's_sign": {"agree": 2, "disagree": 0}, "on_each_pair's_order": {"agree": 1, "disagree": 0}, "mean_difference": 0.735, "mean_absolute_difference_as_percent_of_the_mean_size": 31.1, "mean_absolute_difference_in_changes_between_members_as_percent_of_their_mean_size": 42.3}}}, {"quantity": "the energy of the change, with the film polarised downwards, in eV for each atom or OH added, removed or replaced, against the gases' molecules", "methods_and_checks": ["Each is a shorted, periodic stack at 0 K, relaxed in r²SCAN+rVV10 in VASP from one domain, with interfaces that the learned potential PET-MAD proposed. The other methods are single points on that structure. The electrodes are strained onto the film, by amounts and in cells that can differ between members. An alloy is one ordered arrangement. A stack with an electrode of pure Fe, Co or Ni has collinear spin, and any other has no spin, even if it's magnetic. These energies have no measured values to be checked against. Faces of nearly the same energy can have very different barriers, and the search can miss a lower one. Between HfO₂, Hf₀.₅Zr₀.₅O₂ and ZrO₂ on one electrode, beyond the usual shift between those films, 30% of the barriers differed by over 0.25 eV (14% of their mean), and the worst by 2.5 eV, which can reverse the change on switching. So such a difference may come from the face that was found, and not from the film or electrode."], "members": [{"member": "AlN", "note": "Its cell has 25 Å², with an electrode strained by up to 3%. The film is reconstructed at the face that the polarisation points towards, which can move a barrier by several tenths of an eV. It has doubts on a distorted electrode. ", "r²SCAN+rVV10": -1.53, "PBEsol": -1.32, "LDA": -1.6, "RPBE": -1.27}, {"member": "Al₀.₆₇Sc₀.₃₃N", "note": "Its cell has 28 Å², with an electrode strained by up to 2%. The film is reconstructed at the face that the polarisation points towards, which can move a barrier by several tenths of an eV. ", "r²SCAN+rVV10": -2.45, "PBEsol": -2.21, "LDA": -2.52, "RPBE": -2.0}], "agreement": {"margin": 0.05, "all methods": {"on_each_member's_sign": {"agree": 2, "disagree": 0}, "on_each_pair's_order": {"agree": 1, "disagree": 0}}, "PBEsol against r²SCAN+rVV10": {"on_each_member's_sign": {"agree": 2, "disagree": 0}, "on_each_pair's_order": {"agree": 1, "disagree": 0}, "mean_difference": 0.225, "mean_absolute_difference_as_percent_of_the_mean_size": 11.3, "mean_absolute_difference_in_changes_between_members_as_percent_of_their_mean_size": 3.3}, "LDA against r²SCAN+rVV10": {"on_each_member's_sign": {"agree": 2, "disagree": 0}, "on_each_pair's_order": {"agree": 1, "disagree": 0}, "mean_difference": -0.07, "mean_absolute_difference_as_percent_of_the_mean_size": 3.5, "mean_absolute_difference_in_changes_between_members_as_percent_of_their_mean_size": 0.0}, "RPBE against r²SCAN+rVV10": {"on_each_member's_sign": {"agree": 2, "disagree": 0}, "on_each_pair's_order": {"agree": 1, "disagree": 0}, "mean_difference": 0.355, "mean_absolute_difference_as_percent_of_the_mean_size": 17.8, "mean_absolute_difference_in_changes_between_members_as_percent_of_their_mean_size": 20.7}}}]}